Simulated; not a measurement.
{"formula": "RbKSn2Bi2", "space_group": "P3m1", "property": "electric field gradients and quadrupole couplings", "method": {"name": "r²SCAN+rVV10", "program": "dft", "known_error": "In our tests on 74 crystals, 83 quadrupole couplings of various elements lay typically 10% from the measured ones, and within 25% four times in five, though small ones can be far off."}, "notes": ["The gradients are for atoms at rest. Vzz is the tensor's principal value of largest size. A coupling is the size of eQVzz/h, for the isotope's tabulated quadrupole moment Q (Stone, IAEA, INDC(NDS)-0833, 2021, and for Bi arXiv:2503.19488). A site's number counts its element's sites in the structure's order. The gradients are calculated with harder PAW data than usual, which can change the gradients at elements other than Bi by about a tenth.", "Spin–orbit coupling is left out, which can move the gradients at and beside Sn and Bi. In our tests it moved some heavy elements' by next to nothing, and Bi's in Bi₂Se₃ by over half.", "The remaining notes are on the crystal's structure and ground state.", "The ground state's two gaps alone don't show whether spin–orbit coupling has inverted the bands.", "Without spin–orbit coupling, the gap in r²SCAN+rVV10 of a compound of Pb, Bi or Po can be far wider than the real one, as it is in PbTe and Bi₂Te₃."], "values": {"sites": {"Rb": {"Vzz_1e21_V_per_m2": -2.47, "asymmetry": 0.0, "isotope": "87Rb", "quadrupole_coupling_size_MHz": 7.96, "highest_NQR_line_MHz": 3.98}, "K": {"Vzz_1e21_V_per_m2": -0.52, "asymmetry": 0.0, "isotope": "39K", "quadrupole_coupling_size_MHz": 0.759, "highest_NQR_line_MHz": 0.379}, "Sn1": {"Vzz_1e21_V_per_m2": -13.7, "asymmetry": 0.0}, "Sn2": {"Vzz_1e21_V_per_m2": -13.9, "asymmetry": 0.0}, "Bi1": {"Vzz_1e21_V_per_m2": -25.5, "asymmetry": 0.0, "Vzz_axis": "along c", "isotope": "209Bi", "quadrupole_coupling_size_MHz": 260, "highest_NQR_line_MHz": 43.4}, "Bi2": {"Vzz_1e21_V_per_m2": -26.1, "asymmetry": 0.0, "Vzz_axis": "along c", "isotope": "209Bi", "quadrupole_coupling_size_MHz": 267, "highest_NQR_line_MHz": 44.5}}}, "structure": {"cell": {"a": 4.511, "c": 13.246}, "sites": [["Rb", "1a", 0, 0, 0], ["K", "1b", "1/3", "2/3", 0.4997], ["Sn", "1c", "2/3", "1/3", 0.3096], ["Sn", "1c", "2/3", "1/3", 0.7966], ["Bi", "1a", 0, 0, 0.6861], ["Bi", "1b", "1/3", "2/3", 0.1991]], "relaxed_in": "r²SCAN+rVV10", "starting_structure": "a calculated one from the Open Quantum Materials Database"}, "ground_state": {"method": "r²SCAN+rVV10", "program": "dft", "energy_above_hull_meV_per_atom": 0, "magnetic_order": "none"}, "notes_on_the_results": {"notes": ["By Löwdin's projections, Bi1's p orbital along the axis of Vzz holds 1.33 electrons, and the two across it 1.12 each on average; Bi2's p orbital along the axis of Vzz holds 1.34 electrons, and the two across it 1.12 each on average. These counts move charge from anions to cations, so they compare only between sites with like neighbours, and to about 0.03 electron. In our tests such counts followed large changes of a gradient, but not always those of about 10%."]}, "run_times": {"this_property": ["r²SCAN+rVV10 single point with electric field gradients (6 atoms, 192 k-points, 800 eV cutoff): 37 s on 4 vCPUs (Intel Xeon).", "r²SCAN+rVV10 single point (6 atoms, 192 k-points): 27 s on 4 vCPUs (Intel Xeon).", "Together these used 4.3 vCPU-minutes."]}}